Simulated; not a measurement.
{"formula": "NaVO2", "space_group": "C2/m", "property": "effective masses", "method": {"name": "r²SCAN+U without spin–orbit coupling or phonons, as the bare bands' conductivity masses, averaged over each edge's carriers at 300 K", "program": "The DFT code and BoltzTraP2 26.3.1"}, "notes": ["A carrier's mass is the harmonic mean over directions.", "The distance to the next band is the least at one k-point, among the states within 0.1 eV of the edge.", "The moments are held in their order, which a real crystal may have lost at 300 K. Another order, even of nearly the same energy, can halve or double a heavy mass.", "Values are capped at 50 mₑ. A heavier mass is only rough, and the interpolation's noise can make it far too light.", "These masses can depend strongly on the U, and with the same U two codes differed by a quarter in one of our tests. Real carriers in such a crystal may hop as small polarons, which are left out.", "The remaining notes are on the crystal's structure and ground state.", "In our tests on oxides, the gap in r²SCAN with a U missed measured ones by 0.5 eV on average, and was about as often too wide as too narrow.", "r²SCAN+U can choose the wrong magnetic order, or give one to a crystal that really has none.", "With a U, an order of the d orbitals can distort a crystal far more than it really does."], "caution": "Some of these results are doubtful; see the notes after them.", "structure": {"cell": {"a": 5.27, "b": 2.971, "c": 5.637, "beta": 108.67}, "sites": [["Na", "2a", 0, 0, 0], ["V", "2d", 0, 0.5, 0.5], ["O", "4i", 0.2288, 0, 0.7028]], "relaxed_in": "r²SCAN+U (U = 1 eV on V)", "starting_structure": "a calculated one from the Materials Project"}, "values": {"electron_mass_mₑ": 3.1, "electron_masses_by_direction_mₑ": {"at 6° from the normal to the bc plane": 2.1, "along b": 2.7, "at 6° from c": 8.2}, "electron_density_of_states_mass_mₑ": 3.2, "effective_density_of_conduction_states_at_300_K_per_cm3": 1.4e+20, "distance_to_the_next_conduction_band_of_its_spin_eV": 1.11, "hole_mass_mₑ": 3.1, "hole_masses_by_direction_mₑ": {"along a": 1.5, "along b": 3.4, "normal to the ab plane": "over 50"}, "hole_density_of_states_mass_mₑ": 6.7, "effective_density_of_valence_states_at_300_K_per_cm3": 4.4e+20, "distance_to_the_next_valence_band_of_its_spin_eV": 0.29}, "ground_state": {"method": "r²SCAN+U", "program": "dft", "energy_above_hull_meV_per_atom": 0, "magnetic_order": "antiferromagnetic", "kind_of_order_is_decided_in_this_method": false}, "notes_on_the_results": {"notes": ["Holes: 1.51 mₑ along a, 3.36 along b and 66 normal to the ab plane, with a harmonic mean of 3.08. Their density-of-states mass, with all bands and valleys, is 6.71 mₑ. At the edge's own wavevector, the next band of its spin lies 0.50 eV lower. Among the states within 0.1 eV of the edge, that vertical distance falls to about 0.29 eV.", "The gap of these bands, 1.06 eV, is well under HSE06's, 2.47, but HSE06 can overstate the gaps of such compounds, so either may be the nearer.", "The magnetic cell is twice as large as the crystal's primitive cell. That folds the bands, so the next band can be the same one, brought from another wavevector.", "The remaining notes are on the crystal's structure and ground state.", "The crystal's structure is within 0.1 Å of space group R-3m.", "The crystal's relaxation began in space group R-3m with 4 atoms in the primitive cell, and didn't keep that symmetry.", "The magnetic order is undecided, since the states that were compared may fill their orbitals differently."], "on_the_method": {"known_error": "We have no test on magnets or on bands as narrow as its electrons' and holes', whose masses depend strongly on the functional and the U, and whose real carriers often hop as small polarons."}}, "run_times": {"this_property": ["r²SCAN+U single point with band energies, 6 runs (8 atoms, 540 k-points, spin-polarised): from 5 s (bands at 1 k-point) to 14 s (bands at 320 k-points) on 16 vCPUs (AMD EPYC), summing to 61 s.", "BoltzTraP2, band interpolation and Boltzmann transport (8 atoms, 6 bands, 703 irreducible k-points): 19 s on 4 vCPUs (AMD EPYC).", "Together these used 18 vCPU-minutes."]}}